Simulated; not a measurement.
{"material": "amorphous SiO₂/largely crystalline HfO₂ with an oxide layer of 50% Nb and 50% Sn", "family": "dipole layers between amorphous silica and largely crystalline hafnia", "design": {"dopant": "Sn", "codopant": "Nb", "share": 50}, "added_cations_1e14_per_cm2": {"Nb": 3.63, "Sn": 3.63}, "method": "Learned potentials made this structure. NEP89 quenched the two films, and PET-MAD relaxed them, and then, with every mass set to 25 u, melted the middle of the stack at 5000 K, held it at 3200 K for 4.5 ps, cooled it to 1400 K in 9 ps and then to 100 K, and relaxed it. r²SCAN at 500 eV (PAW, Γ point, dipole correction) then relaxed it for up to 12 steps, towards 0.12 eV/Å. Atoms tagged 0 stayed where the potentials put them, and those tagged 2 moved as one body. The undoped stacks' and crystalline oxides' values were calculated beforehand in the DFT code, with the same PAW files. A threshold shift is the vacuum step of a blank, which is the same stack with a layer of HfO₂, less this stack's.", "check_against_measurements": "This method missed its check: for six elements, differences between mean shifts were 0.32 V off, where 0.25 was allowed and predicting no change gives 0.44. That supports a large change's direction, and not its size. The other quantities are unchecked. No measured shift was compared for Nb. No measured shift was compared for Sn.", "limits": "There is no silicon channel, gate metal or fixed charge, and the layer was put at the interface by hand. The potentials have no explicit long-range electrostatics. PET-MAD's energies favour large dipoles more than r²SCAN's do, so it probably exaggerates differences between layers. The slab's free faces can set its gap. The melt's height is fixed by an assumed volume for each oxide, which the added thickness mostly repeats.", "note": "This is one small glass. Its step scatters from glass to glass by 0.6 to 1.2 V, depending on the layer, so only the mean of many is a prediction. A state's shares are as the DFT code divides it among the atoms, and another division would give other shares.", "zero_of_the_shifts": "The blank only adds HfO₂ to HfO₂, which should shift nothing, yet its vacuum step lies 0.26 ± 0.05 V from that of the stack with no layer, for an unknown cause. So the zero of these shifts is unsure by about that much, and those from the blank were mostly more negative than the measured ones. This layer's mean shift is negative from the blank and positive from the stack with no layer, so the calculation doesn't show which way it moves a threshold.", "threshold_shift_of_all_cells_V": {"mean": -0.095, "standard_error": 0.073, "cells": 119, "mean_from_the_stack_with_no_layer": 0.182}, "r2SCAN": {"vacuum_step_hafnia_less_silica_eV": -1.507, "slab_gap_eV": 3.585, "highest_filled_state_shares": {"O": 0.96, "Si": 0.0, "Hf": 0.04, "Nb": 0.0, "Sn": 0.0}, "lowest_empty_state_shares": {"O": 0.35, "Si": 0.0, "Hf": 0.06, "Nb": 0.57, "Sn": 0.02}, "threshold_shift_V": 0.014, "largest_force_left_eV_per_angstrom": 0.662, "dopants": {"Nb": {"effective_coordination_number": 4.52, "oxygen_bond_angstrom": 1.906, "share_of_its_oxygens_on_Si": 0.21, "share_of_its_oxygens_on_Hf": 0.68}, "Sn": {"effective_coordination_number": 5.29, "oxygen_bond_angstrom": 2.036, "share_of_its_oxygens_on_Si": 0.28, "share_of_its_oxygens_on_Hf": 0.61}}, "Si_O_Si_bridges": 40, "oxygens_on_one_Si": 16, "O_O_bonds": 0}, "HSE06_on_that_structure": {"vacuum_step_hafnia_less_silica_eV": -1.617, "slab_gap_eV": 4.668}, "structure_from_the_learned_potentials": {"cell_angstrom": [10.5, 10.5, 29.0], "elements": "O Si Si O O Si Si O O Si O O Si O O O O O Si O O O O O O O O O Si O O Si O O O Si Si O O O Si O O O Si O O Si O O Si Si Si O Si O O O O Si O O Si Si Si O Si Si O O O O Hf Hf O Hf Hf O O O Hf Hf O O O O O O O O O O Hf O O O Hf Hf Hf O O O O O O Hf O Hf O O O O O O O O O Hf Hf Hf O O O Hf O O O Hf O O Hf Hf Hf O O Hf O O Hf O O Hf O Hf O Nb Nb O Sn Nb O O O O Nb O Sn O O Sn O O O O Sn O O O O O", "tags": "10001011111010010011000010101010111011110000100001011100011010100010011012111211221212221212222112122111222112121122222121111112121121222211112211111111111111111111111111", "positions_angstrom": [[10.077, 0.155, 9.676], [2.773, 7.508, 5.915], [5.548, 6.995, 6.719], [3.584, 1.217, 7.66], [2.565, 0.764, 10.079], [3.217, 6.475, 8.425], [10.385, 4.834, 10.375], [0.56, 1.02, 11.881], [4.825, 10.092, 9.598], [6.06, 0.019, 13.506], [8.327, 2.54, 8.934], [2.497, 7.604, 7.514], [0.438, 9.056, 16.892], [8.548, 8.969, 5.757], [0.393, 4.509, 6.494], [2.71, 10.359, 12.698], [6.854, 7.806, 7.231], [10.115, 5.268, 8.856], [3.933, 0.898, 9.198], [1.084, 8.193, 12.571], [9.142, 8.653, 8.327], [6.147, 5.694, 5.957], [2.276, 0.732, 5.528], [8.913, 0.657, 7.294], [0.813, 3.592, 10.872], [10.33, 0.14, 5.15], [8.677, 1.919, 11.36], [8.212, 4.478, 7.201], [9.648, 0.616, 11.194], [4.796, 1.503, 5.378], [8.906, 4.469, 10.897], [2.027, 4.667, 6.447], [3.003, 6.743, 10.002], [4.967, 6.659, 11.746], [4.769, 2.17, 9.665], [0.05, 9.358, 8.748], [5.347, 3.641, 9.43], [6.077, 8.863, 13.636], [6.727, 8.599, 10.954], [9.026, 9.975, 12.108], [6.69, 4.342, 6.658], [7.545, 0.778, 5.034], [4.416, 7.71, 5.763], [2.776, 3.269, 6.038], [6.19, 10.029, 10.511], [5.593, 3.934, 7.8], [2.401, 5.958, 5.479], [9.656, 5.201, 7.309], [9.346, 6.672, 6.698], [4.092, 2.701, 15.534], [8.824, 0.057, 5.762], [2.134, 0.956, 11.613], [0.354, 7.59, 11.234], [0.749, 8.385, 9.862], [1.202, 10.078, 5.855], [2.55, 5.073, 7.935], [4.798, 6.534, 8.079], [0.727, 6.007, 11.116], [4.293, 4.639, 10.097], [6.364, 1.635, 5.791], [6.609, 3.658, 10.439], [6.475, 1.238, 7.373], [8.124, 3.129, 10.448], [3.366, 1.736, 6.144], [7.773, 1.135, 8.356], [0.888, 9.844, 7.445], [3.784, 5.804, 11.099], [8.456, 7.984, 7.023], [6.737, 3.186, 5.546], [4.91, 5.458, 14.827], [7.336, 0.217, 9.586], [1.851, 8.677, 5.262], [4.633, 3.267, 19.917], [4.57, 2.204, 23.54], [7.227, 6.51, 16.374], [8.085, 3.335, 19.928], [0.882, 8.595, 19.842], [2.819, 1.056, 23.965], [9.964, 5.843, 16.554], [6.158, 4.066, 17.002], [2.817, 10.122, 22.437], [6.322, 10.12, 22.436], [2.979, 4.662, 20.312], [4.57, 3.457, 21.959], [1.744, 3.192, 14.491], [6.322, 8.747, 23.906], [9.82, 8.746, 23.917], [8.081, 8.709, 21.954], [0.925, 4.425, 18.353], [2.818, 6.308, 23.966], [6.666, 9.898, 20.164], [4.57, 0.732, 22.15], [9.817, 4.866, 22.442], [8.069, 5.985, 22.146], [6.321, 1.055, 23.964], [10.013, 10.258, 16.343], [8.283, 8.666, 19.724], [4.569, 7.455, 23.537], [8.71, 6.097, 14.818], [1.062, 8.709, 21.954], [8.072, 3.459, 21.957], [9.832, 9.879, 20.23], [1.505, 6.867, 18.942], [6.238, 4.59, 20.189], [1.069, 0.736, 22.148], [2.816, 4.868, 22.444], [4.568, 5.982, 22.151], [0.87, 3.005, 19.807], [7.406, 1.26, 16.913], [6.321, 3.497, 23.912], [2.963, 1.977, 20.133], [8.072, 0.736, 22.145], [4.844, 0.689, 14.249], [9.847, 7.309, 20.29], [1.068, 3.458, 21.961], [2.815, 8.748, 23.905], [6.319, 6.307, 23.964], [8.072, 2.202, 23.539], [6.319, 4.869, 22.441], [8.191, 9.826, 15.858], [4.571, 8.707, 21.954], [1.061, 8.231, 15.627], [2.545, 9.856, 20.267], [7.97, 8.366, 12.5], [7.276, 6.54, 13.412], [7.778, 6.763, 19.054], [4.728, 6.202, 17.947], [8.071, 7.455, 23.537], [9.607, 2.124, 19.754], [9.815, 3.495, 23.915], [8.13, 3.116, 16.479], [3.064, 1.48, 14.242], [1.066, 7.456, 23.538], [10.036, 2.899, 16.371], [9.816, 6.303, 23.966], [9.82, 10.117, 22.439], [9.819, 1.052, 23.966], [1.067, 5.983, 22.15], [6.338, 0.404, 18.438], [0.103, 5.18, 14.027], [2.131, 0.016, 15.144], [9.948, 6.01, 18.689], [2.819, 3.497, 23.916], [1.069, 2.202, 23.543], [2.732, 2.307, 12.346], [2.69, 0.573, 18.796], [4.407, 4.312, 16.18], [9.797, 4.622, 20.306], [0.737, 4.367, 15.866], [2.044, 8.904, 14.076], [9.289, 7.391, 11.484], [7.451, 9.316, 17.755], [4.401, 0.524, 18.003], [7.434, 0.35, 14.313], [6.597, 5.814, 17.904], [2.566, 5.19, 16.407], [1.439, 4.1, 12.709], [6.018, 0.386, 11.913], [8.7, 8.258, 14.7], [5.296, 6.98, 13.622], [2.972, 5.261, 12.388], [7.995, 4.258, 14.936], [1.354, 1.692, 18.269], [3.549, 7.93, 14.206], [2.782, 5.463, 18.475], [1.603, 9.529, 17.97], [6.388, 2.125, 19.52], [3.871, 3.721, 18.117], [10.004, 8.201, 17.98], [8.287, 4.4, 18.168]]}, "structure_after_r2SCAN": {"cell_angstrom": [10.5, 10.5, 29.0], "elements": "O Si Si O O Si Si O O Si O O Si O O O O O Si O O O O O O O O O Si O O Si O O O Si Si O O O Si O O O Si O O Si O O Si Si Si O Si O O O O Si O O Si Si Si O Si Si O O O O Hf Hf O Hf Hf O O O Hf Hf O O O O O O O O O O Hf O O O Hf Hf Hf O O O O O O Hf O Hf O O O O O O O O O Hf Hf Hf O O O Hf O O O Hf O O Hf Hf Hf O O Hf O O Hf O O Hf O Hf O Nb Nb O Sn Nb O O O O Nb O Sn O O Sn O O O O Sn O O O O O", "tags": "10001011111010010011000010101010111011110000100001011100011010100010011012111211221212221212222112122111222112121122222121111112121121222211112211111111111111111111111111", "positions_angstrom": [[10.078, 0.109, 9.722], [2.773, 7.508, 5.915], [5.548, 6.995, 6.719], [3.584, 1.217, 7.66], [2.526, 0.742, 9.948], [3.217, 6.475, 8.425], [10.42, 4.801, 10.348], [0.603, 1.032, 11.868], [4.815, 10.065, 9.596], [6.183, 0.04, 13.499], [8.346, 2.529, 8.945], [2.497, 7.604, 7.514], [0.527, 8.911, 16.566], [8.548, 8.969, 5.757], [0.393, 4.509, 6.494], [2.811, 10.359, 12.517], [6.854, 7.806, 7.231], [10.115, 5.268, 8.856], [3.95, 0.878, 9.17], [1.166, 8.205, 12.388], [9.142, 8.653, 8.327], [6.147, 5.694, 5.957], [2.276, 0.732, 5.528], [8.913, 0.657, 7.294], [0.863, 3.549, 10.766], [10.33, 0.14, 5.15], [8.684, 1.91, 11.366], [8.212, 4.478, 7.201], [9.668, 0.62, 11.224], [4.796, 1.503, 5.378], [8.953, 4.446, 10.917], [2.027, 4.667, 6.447], [3.02, 6.721, 10.008], [5.061, 6.607, 11.612], [4.819, 2.12, 9.669], [0.05, 9.358, 8.748], [5.362, 3.607, 9.417], [6.417, 8.895, 13.721], [6.708, 8.602, 10.962], [9.044, 10.008, 12.175], [6.69, 4.342, 6.658], [7.545, 0.778, 5.034], [4.416, 7.71, 5.763], [2.776, 3.269, 6.038], [6.177, 10.034, 10.505], [5.593, 3.934, 7.8], [2.401, 5.958, 5.479], [9.656, 5.201, 7.309], [9.346, 6.672, 6.698], [4.493, 2.899, 14.654], [8.824, 0.057, 5.762], [2.151, 0.949, 11.479], [0.493, 7.566, 11.053], [0.91, 8.375, 9.712], [1.202, 10.078, 5.855], [2.55, 5.073, 7.935], [4.798, 6.534, 8.079], [0.777, 5.97, 11.076], [4.273, 4.578, 10.058], [6.364, 1.635, 5.791], [6.627, 3.666, 10.426], [6.475, 1.238, 7.373], [8.14, 3.128, 10.455], [3.366, 1.736, 6.144], [7.773, 1.135, 8.356], [0.888, 9.844, 7.445], [3.832, 5.76, 11.06], [8.456, 7.984, 7.023], [6.737, 3.186, 5.546], [5.135, 5.656, 14.714], [7.33, 0.216, 9.587], [1.851, 8.677, 5.262], [4.8, 3.06, 19.476], [4.776, 2.025, 23.11], [7.435, 6.308, 16.133], [8.286, 3.044, 19.5], [1.08, 8.419, 19.456], [3.025, 0.877, 23.534], [10.103, 5.702, 16.268], [6.292, 3.889, 16.641], [3.023, 9.943, 22.007], [6.528, 9.941, 22.005], [3.148, 4.463, 19.884], [4.776, 3.278, 21.528], [1.847, 2.986, 14.362], [6.528, 8.568, 23.475], [10.026, 8.568, 23.486], [8.287, 8.53, 21.523], [1.107, 4.241, 17.916], [3.024, 6.13, 23.535], [6.858, 9.688, 19.8], [4.776, 0.554, 21.719], [10.023, 4.688, 22.011], [8.275, 5.806, 21.715], [6.527, 0.876, 23.533], [10.095, 10.108, 16.039], [8.489, 8.467, 19.331], [4.775, 7.276, 23.107], [8.838, 5.94, 14.562], [1.268, 8.53, 21.523], [8.278, 3.28, 21.526], [10.026, 9.701, 19.822], [1.677, 6.678, 18.564], [6.417, 4.411, 19.705], [1.275, 0.557, 21.718], [3.022, 4.689, 22.013], [4.774, 5.803, 21.72], [1.082, 2.826, 19.4], [7.612, 1.084, 16.78], [6.527, 3.318, 23.481], [3.129, 1.793, 19.721], [8.278, 0.557, 21.715], [4.886, 0.422, 14.311], [10.06, 7.136, 19.949], [1.274, 3.279, 21.531], [3.021, 8.569, 23.475], [6.526, 6.128, 23.534], [8.278, 2.024, 23.109], [6.526, 4.69, 22.01], [8.281, 9.677, 15.536], [4.777, 8.528, 21.523], [1.195, 8.073, 15.342], [2.753, 9.69, 19.844], [8.135, 8.279, 12.304], [7.412, 6.491, 13.147], [8.018, 6.532, 18.734], [4.912, 6.021, 17.674], [8.277, 7.276, 23.106], [9.85, 1.904, 19.411], [10.021, 3.316, 23.485], [8.171, 2.897, 16.009], [3.202, 1.378, 14.034], [1.272, 7.277, 23.108], [10.066, 2.735, 16.019], [10.022, 6.124, 23.536], [10.026, 9.938, 22.009], [10.025, 0.873, 23.536], [1.273, 5.804, 21.72], [6.456, 0.171, 18.109], [0.24, 5.006, 13.825], [2.235, -0.058, 14.975], [10.104, 5.836, 18.354], [3.025, 3.319, 23.486], [1.275, 2.023, 23.113], [2.833, 2.28, 12.156], [2.84, 0.398, 18.357], [4.58, 4.282, 15.763], [9.993, 4.405, 19.884], [0.852, 4.18, 15.68], [2.178, 8.863, 13.88], [9.402, 7.483, 11.124], [7.552, 9.08, 17.376], [4.548, 0.36, 17.58], [7.518, 0.576, 14.258], [6.771, 5.57, 17.649], [2.724, 5.085, 16.03], [1.562, 3.979, 12.592], [5.995, 0.378, 11.914], [8.909, 8.124, 14.419], [5.494, 7.069, 13.422], [3.048, 5.22, 12.364], [8.075, 4.136, 14.523], [1.549, 1.568, 17.818], [3.751, 7.994, 13.94], [2.978, 5.312, 18.076], [1.72, 9.382, 17.604], [6.522, 1.892, 19.224], [4.005, 3.519, 17.654], [10.13, 8.041, 17.654], [8.423, 4.128, 17.771]]}, "run_times": ["melt and quench of 2 cells with the learned potential PET-MAD, 64 runs (170 atoms): 2,131 to 8,545 s each on 4 vCPUs (AMD EPYC, Intel Xeon).", "r²SCAN relaxation, 128 runs (170 atoms): 104 to 881 s each on 16 vCPUs (AMD EPYC, Intel Xeon).", "HSE06 single point, 3 runs (170 atoms): 659 to 1,040 s each on 16 vCPUs (AMD EPYC, Intel Xeon)."]}